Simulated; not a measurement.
{"formula": "BaCu2In", "space_group": "P6_3/mmc", "property": "plasma frequency and Fermi velocity", "method": {"name": "r²SCAN", "program": "The DFT code and BoltzTraP2 26.3.1", "known_error": "In our tests on 28 metals, its plasma frequencies missed the measured ones by 13% in the median and were mostly too high, most of all in the magnets Fe and FeSn, at 1.7 and 2.6 times the measured."}, "notes": ["BoltzTraP2 interpolated the bands from 220 irreducible k-points. The sums over the Fermi surface are at 300 K, without spin–orbit coupling. The plasma frequency is Drude's, unscreened. All electrons are taken to have one mean free path λ, which isn't calculated. Correlations that make electrons heavier are left out."], "structure": {"cell": {"a": 4.522, "c": 11.36}, "sites": [["Ba", "2c", "1/3", "2/3", 0.25], ["Cu", "4f", "1/3", "2/3", 0.5292], ["In", "2a", 0, 0, 0]], "relaxed_in": "r²SCAN", "starting_structure": "a calculated one from the Alexandria database"}, "values": {"plasma_frequency_eV": 4.75, "rms_fermi_velocity_1e5_m_per_s": 6.31, "resistivity_times_mean_free_path_1e-16_ohm_m2": 15.8, "lowest_plasma_frequency_eV": 2.18, "highest_plasma_frequency_eV": 5.61, "resistivity_times_mean_free_path_along_best_axis_1e-16_ohm_m2": 11.9, "resistivity_times_mean_free_path_along_worst_axis_1e-16_ohm_m2": 45.6}, "ground_state": {"method": "r²SCAN", "program": "dft", "energy_above_hull_meV_per_atom": 89, "magnetic_order": "none"}, "notes_on_the_results": {"notes": ["The plasma frequency is 5.61 eV in the ab plane and 2.18 along c, with a root mean square of 4.75. On their own k-mesh, these sums have 0.55 states per eV and atom at the Fermi level.", "The resistivity times λ is 11.9 × 10⁻¹⁶ Ω m² in the ab plane and 45.6 along c, with a harmonic mean of 15.8."]}, "run_times": {"this_property": ["r²SCAN single point with band energies, 2 runs (8 atoms, 324 k-points): 21 s (bands at 42 k-points) and 59 s (bands at 108 k-points) on 4 vCPUs (Intel Xeon).", "r²SCAN single point with band energies, 3 runs (8 atoms, 324 k-points): from 12 s (bands at 220 k-points) to 16 s (bands at 320 k-points) on 16 vCPUs (Intel Xeon), summing to 44 s.", "BoltzTraP2, band interpolation and Boltzmann transport, 3 runs (8 atoms, 6 bands): from 6 s (220 irreducible k-points) to 10 s (108 irreducible k-points) on 4 vCPUs (AMD EPYC), summing to 24 s.", "Together these used 19 vCPU-minutes."]}}